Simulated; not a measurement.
{"formula": "LuNi2B2C", "space_group": "I4/mmm", "property": "cell", "units": {"volume": "Å³ per atom", "a": "Å", "c": "Å"}, "notes": ["A calculated cell leaves out zero-point and thermal expansion, unless its method names them.", "The starting structure is a calculated one from the Materials Project, with 6 atoms in the primitive cell.", "Each ground state has the lowest of a few collinear magnetic orders, which needn't be the real crystal's.", "A method without structure_from relaxed the crystal itself. Its time sums all of its runs on this crystal, with any search of magnetic orders. A method with structure_from starts from that ground state, whose runs its time leaves out, and so does one with relaxed_again_from, which then relaxes the crystal by its own method. Runs on elements and free atoms, which many crystals share, are mostly left out too. Machines differ, so like runs' times can differ severalfold. K-points are counted before symmetry."], "calculated": {"the local density approximation": [{"method": "LDA", "program": "our DFT code", "values": {"volume": 9.96, "a": 3.395, "c": 10.367}, "magnetic_order": "none", "vCPU_hours": 0.086, "longest_run": "Our DFT code, LDA relaxation (6 atoms, 800 k-points, 6 steps): 25 s on 4 vCPUs (AMD EPYC)"}], "GGAs": [{"method": "AM05", "program": "VASP 6.6.1", "values": {"volume": 10.24, "a": 3.429, "c": 10.455}, "magnetic_order": "none"}, {"method": "BLYP", "program": "our DFT code", "values": {"volume": 10.99, "a": 3.52, "c": 10.639}, "magnetic_order": "none", "vCPU_hours": 0.24, "longest_run": "Our DFT code, BLYP relaxation (6 atoms, 800 k-points, 7 steps): 49 s on 4 vCPUs (Intel Xeon)"}, {"method": "PBE", "program": "our DFT code", "values": {"volume": 10.59, "a": 3.47, "c": 10.558}, "magnetic_order": "none", "vCPU_hours": 0.2, "longest_run": "Our DFT code, PBE relaxation (6 atoms, 800 k-points, 5 steps): 26 s on 4 vCPUs (AMD EPYC)"}, {"method": "PBEsol", "program": "our DFT code", "values": {"volume": 10.25, "a": 3.426, "c": 10.475}, "magnetic_order": "none", "vCPU_hours": 0.2, "longest_run": "Our DFT code, PBEsol relaxation (6 atoms, 800 k-points, 6 steps): 26 s on 4 vCPUs (AMD EPYC)"}, {"method": "revPBE", "program": "our DFT code", "values": {"volume": 10.78, "a": 3.49, "c": 10.621}, "magnetic_order": "none", "vCPU_hours": 0.23, "longest_run": "Our DFT code, revPBE relaxation (6 atoms, 800 k-points, 6 steps): 44 s on 4 vCPUs (Intel Xeon)"}, {"method": "RPBE", "program": "our DFT code", "values": {"volume": 10.85, "a": 3.498, "c": 10.639}, "magnetic_order": "none", "vCPU_hours": 0.22, "longest_run": "Our DFT code, RPBE relaxation (6 atoms, 800 k-points, 6 steps): 28 s on 4 vCPUs (AMD EPYC)"}, {"method": "PBEsol, at 300 K with vibrations, on the crystal relaxed again in that", "program": "Our DFT code; the learned potential PET-MAD; the learned potential PET-OMat", "relaxed_again_from": "r²SCAN", "calculation": "quasi-harmonic phonons", "notes": ["Learned potentials only chose its wavevectors and screened its stability."], "values": {"volume": 10.37}, "details": {"volume": "and 10.25 without them"}, "vCPU_hours": 5.2, "longest_run": "Our DFT code, PBEsol single point (24 atoms, 120 k-points): 49 s on 16 vCPUs (AMD EPYC)"}], "GGAs with dispersion forces": [{"method": "BEEF-vdW", "program": "VASP 6.6.1", "values": {"volume": 10.71, "a": 3.485, "c": 10.584}, "magnetic_order": "none"}, {"method": "optB86b-vdW", "program": "VASP 6.6.1", "values": {"volume": 10.46, "a": 3.453, "c": 10.525}, "magnetic_order": "none"}, {"method": "optB88-vdW", "program": "VASP 6.6.1", "values": {"volume": 10.59, "a": 3.47, "c": 10.552}, "magnetic_order": "none"}, {"method": "PBE+D3", "program": "our DFT code", "values": {"volume": 10.32, "a": 3.438, "c": 10.473}, "magnetic_order": "none", "vCPU_hours": 0.21, "longest_run": "Our DFT code, PBE+D3 relaxation (6 atoms, 800 k-points, 6 steps): 29 s on 4 vCPUs (AMD EPYC)"}, {"method": "rev-vdW-DF2", "program": "VASP 6.6.1", "values": {"volume": 10.47, "a": 3.455, "c": 10.52}, "magnetic_order": "none"}, {"method": "revPBE+D3", "program": "our DFT code", "values": {"volume": 10.24, "a": 3.428, "c": 10.451}, "magnetic_order": "none", "vCPU_hours": 0.23, "longest_run": "Our DFT code, revPBE+D3 relaxation (6 atoms, 800 k-points, 6 steps): 42 s on 4 vCPUs (Intel Xeon)"}, {"method": "rVV10", "program": "VASP 6.6.1", "values": {"volume": 10.75, "a": 3.494, "c": 10.57}, "magnetic_order": "none"}, {"method": "vdW-DF-cx", "program": "VASP 6.6.1", "values": {"volume": 10.37, "a": 3.44, "c": 10.513}, "magnetic_order": "none"}, {"method": "vdW-DF2", "program": "VASP 6.6.1", "values": {"volume": 11.22, "a": 3.551, "c": 10.676}, "magnetic_order": "none"}, {"method": "vdW-DF3-opt2", "program": "VASP 6.6.1", "values": {"volume": 10.43, "a": 3.451, "c": 10.507}, "magnetic_order": "none"}], "meta-GGAs": [{"method": "LAK", "program": "VASP 6.6.1", "values": {"volume": 10.73, "a": 3.476, "c": 10.656}, "magnetic_order": "none"}, {"method": "MS2", "program": "VASP 6.6.1", "values": {"volume": 10.35, "a": 3.437, "c": 10.512}, "magnetic_order": "none"}, {"method": "r²SCAN", "program": "our DFT code", "values": {"volume": 10.4, "a": 3.439, "c": 10.551}, "magnetic_order": "none", "vCPU_hours": 0.46, "longest_run": "Our DFT code, r²SCAN single point (6 atoms, 512 k-points, spin-polarised, light settings): 58 s on 4 vCPUs (Intel Xeon)"}, {"method": "r²SCAN", "program": "VASP 6.6.1", "values": {"volume": 10.43, "a": 3.446, "c": 10.537}, "magnetic_order": "none"}, {"method": "r²SCAN+D3", "program": "our DFT code", "values": {"volume": 10.27, "a": 3.425, "c": 10.508}, "magnetic_order": "none", "vCPU_hours": 0.46, "longest_run": "Our DFT code, r²SCAN+D3 relaxation (6 atoms, 800 k-points, 6 steps): 62 s on 4 vCPUs (Intel Xeon)"}, {"method": "r²SCAN+D4", "program": "our DFT code", "values": {"volume": 10.31, "a": 3.428, "c": 10.523}, "magnetic_order": "none", "vCPU_hours": 0.51, "longest_run": "Our DFT code, r²SCAN+D4 single point (12 atoms, 256 k-points, spin-polarised, light settings): 54 s on 4 vCPUs (Intel Xeon)"}, {"method": "r²SCAN+rVV10", "program": "our DFT code", "values": {"volume": 10.32, "a": 3.431, "c": 10.523}, "magnetic_order": "none", "vCPU_hours": 0.67, "longest_run": "Our DFT code, r²SCAN+rVV10 single point (12 atoms, 256 k-points, spin-polarised, light settings): 68 s on 4 vCPUs (Intel Xeon)"}, {"method": "r²SCAN, at 300 K with vibrations", "program": "Our DFT code; the learned potential PET-MAD; the learned potential PET-OMat", "structure_from": "r²SCAN", "calculation": "quasi-harmonic phonons", "notes": ["Learned potentials only chose its wavevectors and screened its stability."], "values": {"volume": 10.52}, "details": {"volume": "and 10.40 without them"}, "vCPU_hours": 2.8, "longest_run": "Our DFT code, r²SCAN single point (12 atoms, 196 k-points): 84 s on 4 vCPUs (AMD EPYC)"}], "hybrid functionals": [{"method": "B3LYP", "program": "our DFT code", "values": {"volume": 10.7, "a": 3.511, "c": 10.416}, "magnetic_order": "none", "vCPU_hours": 1.7, "longest_run": "Our DFT code, B3LYP relaxation (6 atoms, 243 k-points, 5 steps): 1.9 min on 16 vCPUs (AMD EPYC)"}, {"method": "HSE06", "program": "our DFT code", "values": {"volume": 10.4, "a": 3.467, "c": 10.381}, "magnetic_order": "ferromagnetic", "vCPU_hours": 3.0, "longest_run": "Our DFT code, HSE06 relaxation (6 atoms, 243 k-points, spin-polarised, 5 steps): 4.3 min on 16 vCPUs (Intel Xeon)"}, {"method": "HSE06+D3", "program": "our DFT code", "values": {"volume": 10.06, "a": 3.428, "c": 10.27}, "magnetic_order": "ferromagnetic", "vCPU_hours": 4.0, "longest_run": "Our DFT code, HSE06+D3 relaxation (6 atoms, 243 k-points, spin-polarised, 6 steps): 6.0 min on 16 vCPUs (Intel Xeon)"}, {"method": "HSEsol", "program": "our DFT code", "values": {"volume": 10.15, "a": 3.437, "c": 10.312}, "magnetic_order": "ferromagnetic", "vCPU_hours": 3.2, "longest_run": "Our DFT code, HSEsol relaxation (6 atoms, 243 k-points, 6 steps): 3.4 min on 16 vCPUs (AMD EPYC)"}, {"method": "PBE0", "program": "our DFT code", "values": {"volume": 10.37, "a": 3.471, "c": 10.333}, "magnetic_order": "none", "vCPU_hours": 2.3, "longest_run": "Our DFT code, PBE0 relaxation (6 atoms, 243 k-points, 8 steps): 4.0 min on 16 vCPUs (AMD EPYC)"}, {"method": "r²SCAN0", "program": "our DFT code", "values": {"volume": 10.27, "a": 3.452, "c": 10.338}, "magnetic_order": "ferromagnetic", "vCPU_hours": 5.0, "longest_run": "Our DFT code, r²SCAN0 relaxation (6 atoms, 243 k-points, spin-polarised, 6 steps): 8.8 min on 16 vCPUs (Intel Xeon)"}, {"method": "r²SCANh", "program": "our DFT code", "values": {"volume": 10.34, "a": 3.446, "c": 10.452}, "magnetic_order": "ferromagnetic", "vCPU_hours": 3.1, "longest_run": "Our DFT code, r²SCANh relaxation (6 atoms, 243 k-points, spin-polarised, 5 steps): 3.9 min on 16 vCPUs (AMD EPYC)"}]}, "without_a_value": [{"methods": ["PBE+U in our DFT code"], "why": "Our set-up doesn't run it: PBE+U's Hubbard U and elements' energies were fitted to oxides, and don't hold in an alloy."}, {"methods": ["SCAN in VASP"], "why": "Our set-up doesn't run it."}, {"methods": ["revTPSS in VASP"], "why": "Our set-up doesn't run it."}, {"methods": ["OFR2 in VASP"], "why": "Our set-up doesn't run it."}, {"methods": ["AFQMC on the volume, on r²SCAN in our DFT code"], "why": "Our set-up doesn't run it: As it's set up here, AFQMC walks closed shells at one k-point, so it takes only an insulator without moments, and this crystal isn't one."}]}